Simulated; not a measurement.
{"formula": "MnVTe4", "space_group": "P2/m", "property": "relaxed structure and formation energy", "method": {"name": "r²SCAN+rVV10", "program": "dft", "known_error": "On layered crystals in our tests, it missed measured formation enthalpies by 0.08 eV per atom and volumes by 1.9% on average. Its competing phases and elements may have used any of our builds. Put on one zero, their energies agreed within 0.13 meV per atom in nine of ten, but about one magnetic run in fifty ended in another state."}, "notes": ["A learned potential took the relaxation's first steps, and DFT finished it. No distortion of lower symmetry was looked for, except any that an order of spins or orbitals brings, so the crystal may be unstable against one.", "The values with spin–orbit coupling rest on a further run, with no atom moved and the spins started along c. All the others leave it out.", "The hull is built from a list of measured and predicted phases of these elements, in the same method. Most of those were relaxed by a learned potential and then loosely by DFT, which in a few left the potential's cell as it was.", "In our tests the cohesive energies of 22 transition metals missed by 0.4 eV per atom on average, and a compound carries its elements' errors in proportion.", "The states at the Fermi level are averaged over about 0.1 eV.", "A label such as Te1 counts that element's sites, in the structure's order.", "The formation energy is relative to antiferromagnetic δ-Mn (lower in r²SCAN+rVV10 than its usual form), bcc V and trigonal Te.", "Our list of phases has no other structure of this formula, so none was compared.", "r²SCAN+rVV10 can give a metal moments that are too large, or that the real one lacks, and can choose the wrong order."], "structure": {"cell": {"a": 6.665, "b": 3.697, "c": 6.858, "beta": 108.27}, "sites": [["Mn", "1a", 0, 0, 0], ["V", "1e", 0.5, 0.5, 0], ["Te", "2m", 0.2489, 0, 0.7514], ["Te", "2n", 0.2466, 0.5, 0.2458]], "relaxed_in": "r²SCAN+rVV10", "before_relaxation": {"source": "a calculated one from the Alexandria database", "space_group": "P2/m", "cell": {"a": 6.661, "b": 3.686, "c": 7.018, "beta": 107.26}, "sites": [["Mn", "1a", 0, 0, 0], ["V", "1e", 0.5, 0.5, 0], ["Te", "2m", 0.2507, 0, 0.7573], ["Te", "2n", 0.2422, 0.5, 0.2392]]}}, "values": {"formation_energy_eV_per_atom": -0.429, "energy_above_hull_meV_per_atom": 49, "cohesive_energy_eV_per_atom": 3.5, "band_gap_eV": 0.0, "states_at_fermi_level_per_eV_per_atom": 0.34, "unenhanced_sommerfeld_coefficient_mJ_per_K2_per_mol_of_atoms": 0.8, "density_g_per_cm3": 6.38, "volume_Å3_per_atom": 26.74, "magnetic_order": "ferromagnetic", "kind_of_order_is_decided_in_this_method": true, "net_moment_μB_per_formula_unit": 4.58, "formation_energy_with_spin_orbit_eV_per_atom": -0.432, "band_gap_with_spin_orbit_eV": 0.0, "states_at_fermi_level_with_spin_orbit_per_eV_per_atom": 0.35, "dimensions_of_bonding": 2, "is_polar": false, "nearest_neighbours_Å": {"Mn–Te": 2.69, "V–Te": 2.71}, "neighbours": {"Mn": "6 Te (4 at 2.69 and 2 at 2.73 Å) [MnTe₆ octahedron, angles 87 to 93°]", "V": "6 Te (4 at 2.71 and 2 at 2.73 Å) [VTe₆ octahedron, angles 86 to 94°]", "Te1": "2 V at 2.71 Å and 1 Mn at 2.73 Å", "Te2": "2 Mn at 2.69 Å and 1 V at 2.73 Å"}, "shortest_distances_of_other_pairs_Å": {"Mn–Mn": 3.7, "V–V": 3.7, "Mn–V": 3.81}, "lowest_mixture_of_other_formulas": [{"formula": "VTe2", "space_group": "Pa-3", "share_of_atoms": 0.5, "formation_energy_eV_per_atom": -0.547, "structure_is_by_analogy": true}, {"formula": "MnTe2", "space_group": "P-3m1", "share_of_atoms": 0.5, "formation_energy_eV_per_atom": -0.41, "structure_is_by_analogy": true}], "energy_above_that_mixture_meV_per_atom": 49}, "notes_on_the_results": {"notes": ["Through its 6 Te, Mn shares edges with 2 Mn and 4 V. Through its 6 Te, V shares edges with 4 Mn and 2 V.", "The strongest bonds, judged by their lengths, form layers, and the shortest contact between those is Te–Te at 3.92 Å.", "The MnTe₂ in the mixture lies 5 meV per atom below a measured form, which is in space group Pa-3 (COD 1011352)."]}, "run_times": {"relaxation_and_ground_state": ["The learned potential PET-OMat, first guess at the structure, which DFT may not use (6 atoms): 12 s on 4 vCPUs (AMD EPYC).", "r²SCAN+rVV10 single point (6 atoms, 60 k-points, spin-polarised): 10 s on 4 vCPUs (AMD EPYC).", "r²SCAN+rVV10 single point, 18 runs (spin-polarised, light settings): from 8 s (6 atoms, 294 k-points) to 25 s (24 atoms, 72 k-points) on 16 vCPUs (AMD EPYC), summing to 3.6 min.", "r²SCAN+rVV10 relaxation, 7 runs (spin-polarised): from 18 s (6 atoms, 240 k-points, 6 steps) to 48 s (12 atoms, 120 k-points, 14 steps) on 16 vCPUs (AMD EPYC), summing to 3.2 min.", "r²SCAN+rVV10 single point with band energies (6 atoms, 560 k-points, bands at 384 k-points, spin-polarised): 24 s on 16 vCPUs (AMD EPYC).", "r²SCAN+rVV10 single point with density of states (6 atoms, 128 k-points, 1,024-point k-mesh for the density of states, spin-polarised): 16 s on 16 vCPUs (AMD EPYC).", "r²SCAN+rVV10+SOC single point with density of states (6 atoms, 128 k-points, 1,024-point k-mesh for the density of states): 37 s on 16 vCPUs (AMD EPYC).", "Together these used 2.2 vCPU-hours."]}}